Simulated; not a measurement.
{"formula": "Ti2MnRh", "space_group": "Fm-3m", "property": "relaxed structure and formation energy", "method": {"name": "r²SCAN", "program": "dft", "known_error": "On alloys and other crystals with few anions or none in our tests, it missed measured formation enthalpies by 0.05 eV per atom and volumes by 1.5% on average. Its competing phases and elements may have used any of our builds. Put on one zero, their energies agreed within 0.13 meV per atom in nine of ten, but about one magnetic run in fifty ended in another state."}, "notes": ["A learned potential took the relaxation's first steps, and DFT finished it. No distortion of lower symmetry was looked for, except any that an order of spins or orbitals brings, so the crystal may be unstable against one.", "The hull is built from a list of measured and predicted phases of these elements, in the same method. Most of those were relaxed by a learned potential and then loosely by DFT, which in a few left the potential's cell as it was.", "In our tests the cohesive energies of 22 transition metals missed by 0.4 eV per atom on average, and a compound carries its elements' errors in proportion.", "The states at the Fermi level are averaged over about 0.1 eV.", "The formation energy is relative to ω-Ti (lower in r²SCAN than its usual form), antiferromagnetic δ-Mn (lower in r²SCAN than its usual form) and fcc Rh.", "The relaxed crystal is itself among the listed phases, one from the Materials Project."], "caution": "Some of these results are doubtful; see the notes after them.", "structure": {"cell": {"a": 6.047}, "sites": [["Ti", "8c", 0.25, 0.25, 0.25], ["Mn", "4a", 0, 0, 0], ["Rh", "4b", 0.5, 0.5, 0.5]], "relaxed_in": "r²SCAN", "before_relaxation": {"source": "a calculated one from the Open Quantum Materials Database", "space_group": "Fm-3m", "cell": {"a": 6.059}, "sites": [["Ti", "8c", 0.25, 0.25, 0.25], ["Mn", "4a", 0, 0, 0], ["Rh", "4b", 0.5, 0.5, 0.5]]}}, "values": {"formation_energy_eV_per_atom": -0.531, "energy_above_hull_meV_per_atom": 52, "cohesive_energy_eV_per_atom": 5.04, "band_gap_eV": 0.0, "states_at_fermi_level_per_eV_per_atom": 0.24, "unenhanced_sommerfeld_coefficient_mJ_per_K2_per_mol_of_atoms": 0.56, "density_g_per_cm3": 7.62, "volume_Å3_per_atom": 13.82, "magnetic_order": "none", "dimensions_of_bonding": 3, "is_polar": false, "nearest_neighbours_Å": {"Ti–Mn": 2.62, "Ti–Rh": 2.62}, "neighbours": {"Ti": "4 Mn at 2.62 Å, 4 Rh at 2.62 Å and 6 Ti at 3.02 Å", "Mn": "8 Ti at 2.62 Å and 6 Rh at 3.02 Å", "Rh": "8 Ti at 2.62 Å and 6 Mn at 3.02 Å"}, "lowest_mixture_of_other_formulas": [{"formula": "Ti3Mn2Rh", "space_group": "P4/mmm", "share_of_atoms": 0.643, "formation_energy_eV_per_atom": -0.419, "structure_is_from": "OQMD"}, {"formula": "Ti2Rh", "space_group": "I4/mmm", "share_of_atoms": 0.214, "formation_energy_eV_per_atom": -0.667, "structure_is_from": "the Materials Project"}, {"formula": "TiMnRh2", "space_group": "Fm-3m", "share_of_atoms": 0.143, "formation_energy_eV_per_atom": -0.756, "structure_is_from": "the Materials Project"}], "energy_above_that_mixture_meV_per_atom": -11}, "notes_on_the_results": {"notes": ["The crystal lies 52 meV per atom above another structure of this formula, one from OQMD in space group P4/mmm. That structure has a formation energy of −0.583 eV per atom and 13.8 Å³ per atom, and is listed with 4 atoms in its primitive cell. On its own mesh of k-points, that structure's gap is zero in r²SCAN.", "No lower state came from starting with parallel or opposed spins.", "Its electrons could fill whole bands, but these overlap the next by at least 0.74 eV."]}, "run_times": {"relaxation_and_ground_state": ["The learned potential PET-OMat, first guess at the structure, which DFT may not use (4 atoms): 7 s on 4 vCPUs (AMD EPYC).", "r²SCAN single point, 9 runs: from 4 s (4 atoms, 8×8×8 k-mesh, light settings) to 29 s (16 atoms, 128 k-points, spin-polarised, light settings) on 4 vCPUs (Intel Xeon), summing to 1.7 min.", "r²SCAN relaxation, 2 runs (4 atoms): 8 s (9×9×9 k-mesh, 5 steps) and 12 s (16×16×16 k-mesh, 4 steps) on 4 vCPUs (Intel Xeon).", "r²SCAN single point, 2 runs (spin-polarised, light settings): 8 s (4 atoms, 8×8×8 k-mesh) and 2.5 min (8 atoms, 256 k-points) on 4 vCPUs (Intel Xeon).", "r²SCAN single point with band energies, 4 runs (4 atoms, 9×9×9 k-mesh): from 6 s (bands at 24 k-points) to 10 s (bands at 416 k-points) on 4 vCPUs (Intel Xeon), summing to 30 s.", "Together these used 21 vCPU-minutes."]}}